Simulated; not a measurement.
{"formula": "RbLiOsCl6", "space_group": "P312", "property": "Bader charges", "method": {"name": "r²SCAN+rVV10, with Bader's analysis of the density", "program": "our DFT code", "known_error": "In our tests on over 100 crystals, our DFT code's and VASP's mean charges of an element differed by 0.01 e in the median, and by about 0.3 e at most, in perchlorates, where our DFT code's match a calculation with all the electrons."}, "notes": ["A Bader charge is not an oxidation state: in a salt it's usually smaller, and in an alloy it also counts how the atoms share the space.", "Our own script averages the atoms' charges, and gives any maximum of the density on a bond between two like atoms of a non-metal or metalloid to those atoms.", "The values leave out spin–orbit coupling.", "The remaining notes are on the crystal's structure and ground state.", "Without a U, the gap in r²SCAN+rVV10 of a compound with moments on an open d shell can be several times too narrow.", "The magnetic orders were compared without spin–orbit coupling, which is strong on Os, and can change which is lowest.", "r²SCAN+rVV10 can choose the wrong magnetic order, or give one to a crystal that really has none."], "caution": "The crystal's structure or ground state is in some doubt; see the notes after the results.", "structure": {"cell": {"a": 6.305, "c": 7.25}, "sites": [["Rb", "1a", 0, 0, 0], ["Li", "1d", "1/3", "2/3", 0.5], ["Os", "1f", "2/3", "1/3", 0.5], ["Cl", "6l", 0.3756, 0.0208, 0.6871]], "relaxed_in": "r²SCAN+rVV10", "starting_structure": "a calculated one from the Alexandria database"}, "values": {"mean_charges_e": {"Rb": 0.89, "Li": 0.91, "Os": 1.55, "Cl": -0.56}, "mean_basin_volumes_Å3": {"Rb": 28.5, "Li": 3.5, "Os": 13.8, "Cl": 30.5}}, "ground_state": {"method": "r²SCAN+rVV10", "program": "our DFT code", "energy_above_hull_meV_per_atom": 61, "magnetic_order": "ferromagnetic", "kind_of_order_is_decided_in_this_method": false}, "notes_on_the_results": {"notes": ["The basins leave out 8% of the cell, where the density is under 0.001 electrons per bohr³.", "The remaining notes are on the crystal's structure and ground state.", "The magnetic order is undecided, since the lowest states are too close to rank with confidence.", "By the formula's charges, its Os has four 5d electrons, and in an octahedron spin–orbit coupling usually leaves such an ion with no moment (J = 0). So the real crystal may well have no moments on Os, and no order of them. In our tests K₂OsBr₆ and Ba₂YIrO₆ kept their moments even with the coupling, though both are really non-magnetic (Warzanowski et al., doi:10.1103/PhysRevB.108.125120, 2023; and Hammerath et al., arXiv:1707.06027, 2017)."]}, "run_times": {"this_property": ["Our DFT code, r²SCAN+rVV10 single point with Bader charges (9 atoms, 192 k-points, spin-polarised): 2.0 min on 4 vCPUs (Intel Xeon)."]}}